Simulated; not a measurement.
{"material": "amorphous SiO₂/largely crystalline HfO₂ with an oxide layer of 50% Pm and 50% Zr, at 3.6×10¹⁴ cations/cm²", "family": "thinner and thicker dipole layers between amorphous silica and largely crystalline hafnia", "design": {"dopant": "Pm", "codopant": "Zr", "share": 50, "cations": 4}, "added_cations_1e14_per_cm2": {"Pm": 1.81, "Zr": 1.81}, "method": "Learned potentials made this structure. NEP89 quenched the two films, and PET-MAD relaxed them, and then, with every mass set to 25 u, melted the middle of the stack at 5000 K, held it at 3200 K for 4.5 ps, cooled it to 1400 K in 9 ps and then to 100 K, and relaxed it. r²SCAN in our DFT code at 500 eV (PAW, Γ point, dipole correction) then relaxed it for up to 12 steps, towards 0.12 eV/Å. Atoms tagged 0 stayed where the potentials put them, and those tagged 2 moved as one body. The undoped stacks' and crystalline oxides' values were calculated beforehand in our DFT code, with the same PAW files. A threshold shift is the vacuum step of a blank, which is the same stack with a layer of HfO₂, less this stack's. The learned potential is poor for open 4f shells, so it melted La in place of Pm, and only the DFT relaxation tells the two apart. There Pm is trivalent, with its 4f electrons held in the core, so their levels are left out of the gap. The blank's layer has as many cations as this one. What HSE06 adds to the blank is taken from a blank with eight. No cell was tested for whether bonds still join the silica to the hafnia.", "check_against_measurements": "At this dose the method failed its check. With La, Al and Y, mean shifts from the blank were 0.165 V off, where predicting no shift gives 0.166, though the three came out in the measured order. From the stack with no layer, which wasn't the check's zero, they were 0.05 V off. The measured values were interpolated or scaled from other doses, and the other elements and quantities are unchecked at this one. No measured shift was compared for Pm. No measured shift was compared for Zr.", "limits": "There is no silicon channel, gate metal or fixed charge, and the layer was put at the interface by hand. The potentials have no explicit long-range electrostatics. PET-MAD's energies favour large dipoles more than r²SCAN's do, so it probably exaggerates differences between layers. The slab's free faces can set its gap. The melt's height is fixed by an assumed volume for each oxide, which the added thickness mostly repeats.", "note": "This is one small glass. Its step scatters from glass to glass by 0.6 to 1.2 V, depending on the layer, so only the mean of many is a prediction. A state's shares are as our DFT code divides it among the atoms, and another division would give other shares.", "caution": "Some of these results are doubtful; see the notes after them.", "zero_of_the_shifts": "The blank only adds HfO₂ to HfO₂, which should shift nothing, yet its vacuum step lies 0.21 ± 0.05 V from that of the stack with no layer, for an unknown cause. So the zero of these shifts is unsure by about that much, and those from the blank were mostly more negative than the measured ones.", "threshold_shift_of_all_cells_V": {"mean": -0.258, "standard_error": 0.069, "cells": 127, "mean_from_the_stack_with_no_layer": -0.045}, "r2SCAN": {"vacuum_step_hafnia_less_silica_eV": -1.248, "slab_gap_eV": 4.488, "highest_filled_state_shares": {"O": 0.94, "Si": 0.01, "Hf": 0.03, "Pm": 0.02, "Zr": 0.0}, "lowest_empty_state_shares": {"O": 0.42, "Si": 0.01, "Hf": 0.41, "Pm": 0.15, "Zr": 0.01}, "threshold_shift_V": -0.617, "largest_force_left_eV_per_angstrom": 0.044, "dopants": {"Pm": {"effective_coordination_number": 5.33, "oxygen_bond_angstrom": 2.353, "share_of_its_oxygens_on_Si": 0.27, "share_of_its_oxygens_on_Hf": 0.82}, "Zr": {"effective_coordination_number": 4.92, "oxygen_bond_angstrom": 2.062, "share_of_its_oxygens_on_Si": 0.58, "share_of_its_oxygens_on_Hf": 0.42}}, "Si_O_Si_bridges": 44, "oxygens_on_one_Si": 8, "O_O_bonds": 0}, "structure_from_the_learned_potentials": {"cell_angstrom": [10.5, 10.5, 28.0], "elements": "O Si O O Si Si O O O O O Si O Si O Si O O Si O O O O Si Si O Si O Si O Si O O O Si Si O O Si O O O Si O Si O Si Si Si O O O Si Si O O O Si O O O O O O O Si O O O O O O O O O Hf Hf O O O O O O O O Hf O O O O O O O Hf O O O O O O Hf Hf O O O O Hf O Hf Hf O O O Hf Hf O O O O Hf O O O Hf O Hf O O O Hf Hf Hf O Hf O Hf O Hf Hf Hf Hf O O Hf Pm Zr O O Zr O Pm O O O O", "tags": "10000011001001100010110110111100101010111001000100110000111000100000101021221112222212211222121221111221111112211112122111212222222222111122111111111111111", "positions_angstrom": [[8.291, 9.503, 9.824], [5.124, 1.172, 6.418], [5.323, 3.706, 8.756], [8.865, 1.651, 6.121], [7.66, 2.62, 6.64], [10.136, 1.412, 7.091], [7.168, 1.38, 12.513], [3.418, 0.714, 10.599], [8.237, 4.099, 6.388], [4.528, 6.225, 8.762], [0.741, 8.234, 12.531], [8.641, 9.618, 8.248], [7.549, 8.554, 5.397], [2.175, 1.429, 11.421], [2.314, 2.962, 11.986], [0.167, 6.698, 8.782], [8.772, 8.165, 7.546], [3.753, 8.69, 9.223], [2.908, 10.007, 9.582], [9.89, 0.076, 7.97], [1.038, 1.48, 10.251], [4.675, 1.082, 13.034], [0.75, 8.021, 7.986], [0.293, 6.721, 11.899], [1.944, 9.257, 12.105], [2.434, 0.303, 8.282], [7.028, 8.933, 10.714], [7.627, 8.307, 12.044], [1.887, 4.292, 11.062], [3.172, 4.422, 10.101], [5.025, 7.752, 8.807], [9.002, 6.321, 5.578], [5.839, 1.98, 10.517], [10.246, 2.674, 8.12], [8.764, 1.522, 12.49], [6.013, 2.256, 8.953], [6.81, 1.854, 15.206], [3.163, 4.462, 7.359], [10.365, 2.533, 9.862], [8.767, 2.603, 16.51], [5.908, 10.01, 11.136], [3.552, 1.296, 6.038], [1.809, 5.321, 7.057], [1.789, 0.34, 12.603], [9.44, 5.14, 6.606], [1.423, 5.681, 8.61], [2.34, 0.419, 6.672], [8.052, 2.927, 15.054], [8.935, 7.883, 5.938], [7.305, 10.165, 7.524], [1.771, 9.285, 10.499], [8.976, 2.629, 13.722], [4.047, 4.688, 8.751], [1.264, 8.144, 6.437], [5.156, 1.198, 8.056], [0.493, 4.634, 6.336], [6.238, 7.824, 9.853], [5.777, 0.976, 11.822], [0.462, 3.966, 10.349], [9.471, 5.82, 8.084], [0.996, 1.225, 6.267], [10.416, 8.448, 5.533], [1.571, 5.658, 11.938], [2.024, 6.709, 6.19], [6.22, 2.295, 5.928], [6.49, 9.203, 6.476], [7.465, 2.416, 8.244], [5.609, 8.139, 7.331], [10.376, 6.969, 10.339], [2.268, 9.375, 6.15], [9.2, 2.129, 10.972], [5.518, 10.246, 5.741], [4.625, 4.974, 22.553], [3.337, 3.127, 16.88], [7.109, 10.222, 20.786], [8.584, 3.223, 22.173], [9.771, 6.538, 18.399], [0.522, 4.919, 18.93], [0.83, 3.228, 16.918], [1.86, 3.22, 20.787], [4.627, 8.472, 22.55], [7.106, 3.224, 20.79], [9.832, 3.231, 20.585], [4.628, 1.472, 22.55], [5.729, 10.404, 16.932], [5.994, 4.974, 21.08], [4.585, 10.225, 20.593], [8.145, 9.974, 17.349], [2.993, 4.863, 15.09], [1.86, 6.719, 20.789], [2.185, 1.468, 22.6], [9.879, 1.475, 22.539], [8.559, 1.574, 18.756], [0.746, 4.97, 21.072], [2.171, 8.617, 15.09], [7.439, 8.474, 22.601], [2.184, 4.967, 22.602], [0.595, 1.485, 18.89], [7.951, 8.505, 14.957], [5.79, 1.467, 18.964], [2.01, 1.45, 17.1], [0.749, 8.469, 21.07], [4.581, 6.725, 20.595], [5.797, 5.119, 18.908], [8.065, 7.075, 17.42], [7.432, 4.446, 15.228], [7.102, 1.38, 17.309], [3.144, 10.112, 16.85], [6.756, 8.577, 16.523], [0.75, 1.469, 21.069], [7.44, 1.472, 22.6], [5.717, 8.454, 18.796], [9.576, 6.574, 12.901], [9.761, 10.372, 18.457], [4.494, 3.235, 18.53], [2.185, 8.471, 22.601], [0.608, 6.602, 16.909], [7.108, 6.722, 20.791], [1.862, 10.22, 20.784], [2.062, 4.924, 16.941], [5.057, 8.815, 15.075], [5.642, 6.667, 16.665], [9.878, 4.975, 22.546], [9.849, 3.164, 18.348], [9.88, 8.471, 22.541], [8.585, 6.721, 22.174], [4.58, 3.228, 20.595], [9.832, 6.724, 20.585], [7.438, 4.972, 22.603], [3.33, 3.219, 22.179], [8.586, 10.221, 22.171], [5.997, 1.472, 21.079], [9.835, 10.223, 20.585], [3.332, 10.219, 22.176], [0.179, 8.454, 18.799], [6.998, 5.191, 17.12], [0.608, 10.308, 16.952], [4.398, 6.803, 18.45], [3.332, 6.719, 22.179], [5.998, 8.473, 21.078], [4.41, 10.175, 18.481], [8.581, 4.764, 18.283], [3.288, 4.992, 18.557], [1.764, 8.492, 17.133], [3.74, 6.929, 14.572], [9.009, 8.573, 13.351], [9.367, 0.058, 12.852], [3.283, 1.436, 18.674], [3.568, 10.069, 14.556], [3.09, 6.862, 16.834], [4.53, 2.904, 14.868], [2.856, 1.388, 15.129], [3.324, 8.786, 12.787], [3.103, 8.476, 18.744], [5.957, 3.297, 17.131]]}, "structure_after_r2SCAN": {"cell_angstrom": [10.5, 10.5, 28.0], "elements": "O Si O O Si Si O O O O O Si O Si O Si O O Si O O O O Si Si O Si O Si O Si O O O Si Si O O Si O O O Si O Si O Si Si Si O O O Si Si O O O Si O O O O O O O Si O O O O O O O O O Hf Hf O O O O O O O O Hf O O O O O O O Hf O O O O O O Hf Hf O O O O Hf O Hf Hf O O O Hf Hf O O O O Hf O O O Hf O Hf O O O Hf Hf Hf O Hf O Hf O Hf Hf Hf Hf O O Hf Pm Zr O O Zr O Pm O O O O", "tags": "10000011001001100010110110111100101010111001000100110000111000100000101021221112222212211222121221111221111112211112122111212222222222111122111111111111111", "positions_angstrom": [[8.321, 9.46, 9.819], [5.124, 1.172, 6.418], [5.323, 3.706, 8.756], [8.865, 1.651, 6.121], [7.66, 2.62, 6.64], [10.136, 1.412, 7.091], [7.4, 1.043, 12.373], [3.481, 0.755, 10.536], [8.237, 4.099, 6.388], [4.528, 6.225, 8.762], [0.935, 8.166, 12.507], [8.641, 9.618, 8.248], [7.549, 8.554, 5.397], [2.246, 1.409, 11.408], [2.369, 2.934, 11.982], [0.167, 6.698, 8.782], [8.772, 8.165, 7.546], [3.753, 8.69, 9.223], [2.938, 10.024, 9.572], [9.89, 0.076, 7.97], [1.066, 1.469, 10.288], [4.884, 1.156, 12.909], [0.75, 8.021, 7.986], [0.394, 6.696, 11.875], [2.118, 9.202, 12.07], [2.434, 0.303, 8.282], [7.027, 8.906, 10.672], [7.566, 8.348, 12.052], [1.922, 4.246, 11.064], [3.203, 4.399, 10.104], [5.025, 7.752, 8.807], [9.002, 6.321, 5.578], [5.969, 2.053, 10.531], [10.246, 2.674, 8.12], [8.942, 1.458, 12.248], [6.013, 2.256, 8.953], [7.064, 2.126, 14.831], [3.163, 4.462, 7.359], [10.42, 2.52, 9.803], [9.112, 2.765, 16.085], [5.891, 10.025, 10.918], [3.552, 1.296, 6.038], [1.809, 5.321, 7.057], [2.03, 0.287, 12.614], [9.44, 5.14, 6.606], [1.423, 5.681, 8.61], [2.34, 0.419, 6.672], [8.351, 3.13, 14.669], [8.935, 7.883, 5.938], [7.305, 10.165, 7.524], [1.788, 9.338, 10.489], [9.181, 2.693, 13.324], [4.047, 4.688, 8.751], [1.264, 8.144, 6.437], [5.156, 1.198, 8.056], [0.493, 4.634, 6.336], [6.255, 7.766, 9.836], [5.952, 0.934, 11.712], [0.504, 3.937, 10.339], [9.471, 5.82, 8.084], [0.996, 1.225, 6.267], [10.416, 8.448, 5.533], [1.624, 5.612, 11.916], [2.024, 6.709, 6.19], [6.22, 2.295, 5.928], [6.49, 9.203, 6.476], [7.465, 2.416, 8.244], [5.609, 8.139, 7.331], [10.423, 6.984, 10.337], [2.268, 9.375, 6.15], [9.156, 2.081, 10.72], [5.518, 10.246, 5.741], [5.03, 5.201, 22.127], [3.644, 3.348, 16.528], [7.515, 10.45, 20.359], [8.99, 3.451, 21.746], [10.119, 6.749, 17.985], [0.903, 5.14, 18.5], [1.162, 3.455, 16.48], [2.265, 3.447, 20.36], [5.032, 8.699, 22.124], [7.512, 3.452, 20.364], [10.237, 3.459, 20.159], [5.033, 1.7, 22.124], [6.024, 10.679, 16.532], [6.4, 5.201, 20.654], [4.99, 10.452, 20.167], [8.431, 10.208, 17.031], [3.464, 5.053, 14.701], [2.265, 6.947, 20.363], [2.59, 1.695, 22.174], [10.285, 1.702, 22.112], [8.924, 1.814, 18.352], [1.151, 5.198, 20.646], [2.483, 8.78, 14.752], [7.844, 8.702, 22.175], [2.59, 5.195, 22.176], [0.958, 1.71, 18.473], [8.333, 8.741, 14.776], [6.166, 1.722, 18.553], [2.323, 1.674, 16.729], [1.154, 8.696, 20.643], [4.986, 6.953, 20.168], [6.176, 5.339, 18.499], [8.379, 7.284, 17.085], [7.851, 4.68, 14.838], [7.444, 1.603, 16.916], [3.449, 10.316, 16.479], [7.025, 8.808, 16.24], [1.155, 1.697, 20.643], [7.845, 1.7, 22.174], [6.094, 8.683, 18.344], [9.64, 6.609, 12.831], [10.099, 10.598, 18.045], [4.856, 3.469, 18.125], [2.59, 8.698, 22.174], [0.933, 6.811, 16.487], [7.514, 6.95, 20.364], [2.267, 10.448, 20.358], [2.427, 5.136, 16.532], [5.395, 9.019, 14.763], [5.961, 6.864, 16.255], [10.283, 5.203, 22.12], [10.209, 3.388, 17.921], [10.285, 8.699, 22.115], [8.991, 6.949, 21.747], [4.985, 3.456, 20.169], [10.238, 6.951, 20.158], [7.843, 5.2, 22.177], [3.736, 3.446, 21.753], [8.991, 10.449, 21.744], [6.402, 1.7, 20.652], [10.241, 10.451, 20.158], [3.737, 10.446, 21.75], [0.541, 8.671, 18.38], [7.356, 5.422, 16.702], [0.93, 10.524, 16.547], [4.748, 7.006, 18.044], [3.737, 6.946, 21.753], [6.403, 8.701, 20.652], [4.738, 10.41, 18.084], [8.952, 4.97, 17.835], [3.65, 5.218, 18.16], [2.083, 8.684, 16.767], [4.143, 7.173, 14.272], [9.184, 8.653, 13.105], [9.727, 0.08, 12.563], [3.643, 1.653, 18.285], [3.85, 10.27, 14.298], [3.412, 7.062, 16.452], [4.795, 3.105, 14.577], [3.146, 1.615, 14.81], [3.591, 8.749, 12.518], [3.473, 8.682, 18.357], [6.265, 3.556, 16.696]]}, "notes_on_the_results": {"known_limit": "Where our DFT code holds a lanthanide's 4f shell in the core, it uses pslibrary's PAW files with an added f projector. That projector was set by agreement with VASP, so a repeat in VASP isn't wholly independent. "}, "run_times": ["melt and quench of 2 cells with the learned potential PET-MAD, 64 runs (155 atoms): 2,363 to 4,359 s each on 4 vCPUs (AMD EPYC, Intel Xeon).", "r²SCAN relaxation in our DFT code, 127 runs (155 atoms): 109 to 729 s each on 16 vCPUs (AMD EPYC, Intel Xeon).", "HSE06 single point in our DFT code, 4 runs (155 atoms): 402 to 594 s each on 16 vCPUs (AMD EPYC)."]}